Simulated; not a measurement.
{"formula": "YbNb3O6", "space_group": "P6_322", "property": "relaxed structure and formation energy", "method": {"name": "r²SCAN", "program": "dft", "known_error": "On oxides and halides in our tests, it missed measured formation enthalpies by 0.07 eV per atom and volumes by 1% on average. Its competing phases and elements may have used any of our builds. Put on one zero, their energies agreed within 0.13 meV per atom in nine of ten, but about one magnetic run in fifty ended in another state."}, "notes": ["A learned potential took the relaxation's first steps, and DFT finished it. No distortion of lower symmetry was looked for, except any that an order of spins or orbitals brings, so the crystal may be unstable against one.", "The values with spin–orbit coupling rest on a further run, with no atom moved and the spins started along c. All the others leave it out.", "The hull is built from a list of measured and predicted phases of these elements, in the same method. Most of those were relaxed by a learned potential and then loosely by DFT, which in a few left the potential's cell as it was.", "In our tests the cohesive energies of 22 transition metals missed by 0.4 eV per atom on average, and a compound carries its elements' errors in proportion.", "The states at the Fermi level are averaged over about 0.1 eV.", "The formation energy is relative to fcc Yb, bcc Nb and O₂ molecules.", "Our list of phases has no other structure of this formula, so none was compared.", "r²SCAN binds trivalent Yb too weakly, by about 0.6 eV for each Yb atom beyond its usual error, and divalent YbCl₂ by 0.4, in our tests against measurement. It also puts Yb's filled 4f levels too high, which narrows the gap of a compound of divalent Yb or closes it.", "r²SCAN can give a metal moments that are too large, or that the real one lacks, and can choose the wrong order."], "caution": "Some of these results are doubtful; see the notes after them.", "values": {"formation_energy_eV_per_atom": -2.912, "energy_above_hull_meV_per_atom": 0, "cohesive_energy_eV_per_atom": 6.75, "band_gap_eV": 0.0, "states_at_fermi_level_per_eV_per_atom": 0.51, "unenhanced_sommerfeld_coefficient_mJ_per_K2_per_mol_of_atoms": 1.21, "density_g_per_cm3": 7.1, "volume_Å3_per_atom": 12.82, "magnetic_order": "antiferromagnetic", "kind_of_order_is_decided_in_this_method": false, "net_moment_μB_per_formula_unit": 0.0, "formation_energy_with_spin_orbit_eV_per_atom": -2.919, "band_gap_with_spin_orbit_eV": 0.0, "states_at_fermi_level_with_spin_orbit_per_eV_per_atom": 0.52, "dimensions_of_bonding": 3, "is_polar": false, "nearest_neighbours_Å": {"Nb–O": 2.1, "Yb–O": 2.3}, "neighbours": {"Yb": "6 O at 2.30 Å [YbO₆ octahedron, angles 77 to 103°]", "Nb": "6 O (2 at 2.10, 2 at 2.12 and 2 at 2.14 Å) and 6 Nb (2 at 2.90 and 4 at 2.94 Å) [NbO₆ trigonal prism]", "O": "3 Nb (1 at 2.10, 1 at 2.12 and 1 at 2.14 Å) and 1 Yb at 2.30 Å"}, "shortest_distances_of_other_pairs_Å": {"Yb–Nb": 3.34}, "lowest_mixture_of_other_formulas": [{"formula": "YbNb4O8", "space_group": "Cm", "share_of_atoms": 0.65, "formation_energy_eV_per_atom": -2.879, "structure_is_by_analogy": true}, {"formula": "YbNb2O4", "space_group": "Pbcm", "share_of_atoms": 0.35, "formation_energy_eV_per_atom": -2.891, "structure_is_by_analogy": true}], "energy_above_that_mixture_meV_per_atom": -29}, "structure": {"cell": {"a": 5.073, "c": 11.503}, "sites": [["Yb", "2c", "1/3", "2/3", 0.25], ["Nb", "6g", 0.3304, 0, 0], ["O", "12i", 0.0059, 0.3403, 0.3888]], "relaxed_in": "r²SCAN", "before_relaxation": {"source": "a guess, made by putting other elements into another crystal's structure, and relaxing or resizing it with learned potentials", "space_group": "P6_322", "cell": {"a": 5.095, "c": 11.497}, "sites": [["Yb", "2c", "1/3", "2/3", 0.25], ["Nb", "6g", 0.3304, 0, 0], ["O", "12i", 0.0063, 0.3406, 0.3869]]}}, "notes_on_the_results": {"notes": ["Through its 6 O, Yb shares edges with 6 Nb, and corners with 6 Nb. Through its 6 O, Nb shares edges with 2 Yb and 6 Nb, and corners with 2 Yb.", "The relaxed crystal is itself among the listed phases, one built by analogy.", "The magnetic order is undecided, since the lowest states are too close to rank with confidence.", "With an open 4f shell on Yb, the crystal may really have a gap: in our tests r²SCAN left none in NaYbS₂, to which HSE06 gave 2.2 eV."]}, "run_times": {"relaxation_and_ground_state": ["The learned potential PET-MAD, first guess at the structure, which DFT may not use (20 atoms): 18 s on 4 vCPUs (AMD EPYC).", "r²SCAN single point, 4 runs (20 atoms, spin-polarised): from 1.9 min (50 k-points) to 3.9 min (144 k-points, light settings) on 4 vCPUs (Intel Xeon), summing to 12 min.", "r²SCAN single point, 5 runs (spin-polarised): from 71 s (20 atoms, 196 k-points, light settings) to 23 min (40 atoms, 168 k-points) on 16 vCPUs (Intel Xeon), summing to 49 min.", "r²SCAN relaxation, 3 runs (20 atoms, 256 k-points, spin-polarised): from 4.2 min to 9.1 min (both of those: 7 steps) on 16 vCPUs, summing to 22 min.", "r²SCAN relaxation, 2 runs (40 atoms, spin-polarised): 11 min (90 k-points, 4 steps) and 48 min (168 k-points, 6 steps) on 32 vCPUs (Intel Xeon).", "r²SCAN single point, 2 runs (20 atoms, light settings): 25 s (147 k-points) and 28 s (108 k-points, spin-polarised) on 4 vCPUs (Intel Xeon).", "r²SCAN single point, 20 runs (spin-polarised): from 14 s (20 atoms, 108 k-points, light settings) to 3.8 min (40 atoms, 250 k-points) on 16 vCPUs, summing to 23 min.", "r²SCAN relaxation, 6 runs (spin-polarised): from 47 s (20 atoms, 500 k-points, 5 steps) to 2.4 min (40 atoms, 90 k-points, 4 steps) on 16 vCPUs (Intel Xeon), summing to 9.6 min.", "r²SCAN single point with band energies (20 atoms, 400 k-points, bands at 256 k-points, spin-polarised): 2.2 min on 16 vCPUs (Intel Xeon).", "r²SCAN single point with density of states (20 atoms, 108 k-points, 864-point k-mesh for the density of states, spin-polarised): 76 s on 16 vCPUs (Intel Xeon).", "r²SCAN+SOC single point with density of states (20 atoms, 108 k-points, 864-point k-mesh for the density of states): 2.0 min on 16 vCPUs (Intel Xeon).", "Together these used 62 vCPU-hours."]}}